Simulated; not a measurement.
{"material": "amorphous Si₆₀Al₄₀ oxynitride with 45% N", "family": "silicate glasses and oxynitrides", "design": {"base": "Si", "second": "Al", "second_percent": 40, "third": null, "third_percent": 0, "fourth": null, "fourth_percent": 0, "nitrogen": 45}, "nominal_atomic_percent": {"Al": 16.2, "N": 26.78, "O": 32.73, "Si": 24.3}, "method": "The learned potential PET-MAD-S 1.6 cooled 6 melts of about 100 atoms (starting temperature 3700 to 4200 K) at 82 to 91 K/ps, with its pressure corrected to DFT's, to 45% of their starting temperature, and then to 300 K in a few ps. r²SCAN+rVV10 then relaxed each glass's atoms and volume at 0 K. Springs kept the hot anions from pairing. So fast a quench leaves more disorder than a real glass has, and the composition may really crystallise or unmix. VASP then calculated the cells in r²SCAN+rVV10 at one k-point, without spin. A cell counts as relaxed if no force is over 0.15 eV/Å. A learned potential proposes how the ions follow a strain or a field, and directions in which it slides are pinned. That can leave one cell's modulus a fifth too high. The moduli are Voigt's averages, an upper bound. Neighbours are counted within 1.32 times the cation's usual distance to its three nearest anions, and their means are over the cations. The mean bond length averages each kind of bond's median. The formation energy is from the elements' crystals and molecules, whose runs had their own cutoff and k-meshes, with no correction. The electrons' responses are plain r²SCAN's. The spectrum is of independent electrons on a finer mesh, with the empty bands raised by HSE06's shift. Tauc's line is fitted where α is 30,000 to 200,000 per cm, and no gap is given where it ends well below the cells' lowest transitions. The index is at 633 nm, from ε∞ in a finite field, with that spectrum's dispersion.", "check_against_measurements": {"summary": "Against measurements on dense films and bulk glasses of oxides and oxynitrides, this method's mean error, and its root-mean-square error in a change, were: density 1% low and 5% (45 cases); Young's modulus 18% low and 21% (29 cases); index 1% high and 3% (34 cases); dielectric constant κ 3% low and 37% (76 cases); Tauc gap 13% low and 23% (31 cases, and 1 with no value). Over amorphous materials of all sorts, they were 1% high and 2% for 50 bond lengths, and 1% high and 13% for 53 coordination numbers. No formation energy or thermal conductivity was compared.", "properties": {"density": {"bar": "met", "least_change_taken_as_resolved": "12%"}, "Young's modulus": {"bar": "missed, with an error in a change of 21% (23% among films), against a bar of 11% and 64% for predicting no change", "least_change_taken_as_resolved": "26%"}, "refractive index": {"bar": "missed, with an error in a change of 4.1% among films, against a bar of 3.5% and 19% for predicting no change", "least_change_taken_as_resolved": "7%"}, "dielectric constant κ": {"bar": "missed, with an error in a change of 37% (45% among films), against a bar of 15% and 90% for predicting no change", "least_change_taken_as_resolved": "45%"}, "Tauc gap": {"bar": "missed, with an error in a change of 23%, against a bar of 9% and 39% for predicting no change", "least_change_taken_as_resolved": "26%"}, "mean bond length": {"bar": "missed, with an error in a change of 2.7% among films, against a bar of 2% and 22% for predicting no change", "least_change_taken_as_resolved": "4%"}, "mean coordination number": {"bar": "missed, with an error in a change of 13% (15% among films), against a bar of 10% and 69% for predicting no change", "least_change_taken_as_resolved": "17%"}}}, "density_g_per_cm3": {"mean": 2.933, "standard_error": 0.035, "cells": 6}, "youngs_modulus_gpa": {"mean": 172.426, "standard_error": 6.732, "cells": 6}, "refractive_index": {"mean": 1.807, "standard_error": 0.015, "cells": 4}, "static_dielectric_constant": {"mean": 8.011, "standard_error": 0.376, "cells": 4}, "tauc_gap_ev": {"mean": 5.192, "standard_error": 0.137, "cells": 4}, "mean_coordination": {"mean": 4.128, "standard_error": 0.038, "cells": 6}, "mean_bond_length_angstrom": {"mean": 1.752, "standard_error": 0.005, "cells": 6}, "formation_energy_ev_per_atom": {"mean": -2.127, "standard_error": 0.004, "cells": 6}, "reuss_lower_bound_on_youngs_modulus_gpa": 164.442, "neighbours": {"Al": {"N": {"number": 2.134, "median_distance_angstrom": 1.889}, "O": {"number": 2.134, "median_distance_angstrom": 1.818}}, "N": {"Al": {"number": 1.286, "median_distance_angstrom": 1.889}, "Si": {"number": 1.975, "median_distance_angstrom": 1.719}}, "O": {"Al": {"number": 1.056, "median_distance_angstrom": 1.818}, "Si": {"number": 1.383, "median_distance_angstrom": 1.637}}, "Si": {"N": {"number": 2.178, "median_distance_angstrom": 1.719}, "O": {"number": 1.856, "median_distance_angstrom": 1.637}}}, "spectrum": {"note": "Near and below the gap it includes the defect states that so fast a quench leaves.", "photon_energy_ev": [4.2, 4.7, 5.2, 5.7, 6.2, 6.7, 7.2, 7.7, 8.2], "epsilon_2": [0.001, 0.007, 0.027, 0.124, 0.315, 0.584, 0.925, 1.41, 1.881]}, "notes_on_the_results": {"remarks": ["HSE06's highest filled and lowest empty levels at Γ, which may be a defect's, lie 4.59, 4.48, 4.71, 4.28 eV apart in the cells. It puts the six levels on each side of the gap 0.93 eV further apart, on average, than r²SCAN does.", "Tauc's line is fitted to the cells' mean r²SCAN spectrum of independent electrons, raised by that much, where α is 30,000 to 200,000 cm⁻¹. α first reaches 10,000 cm⁻¹ at 5.50 eV and 100,000 cm⁻¹ at 6.75 eV.", "The cells' own indices are 1.771, 1.839, 1.795, 1.821, and those cells' mean density is 2.943 g/cm³."]}, "run_times": ["melt and quench on the learned potential PET-MAD-S 1.6 (with VASP's single points, to correct its pressure), 6 runs (96 to 104 atoms): 3,154 to 9,317 s each on 4 vCPUs (AMD EPYC, Intel Xeon).", "r²SCAN+rVV10 relaxation in VASP, 6 runs (96 to 104 atoms): 161 to 376 s each on 16 vCPUs (AMD EPYC, Intel Xeon).", "r²SCAN response to a field in VASP, 4 runs (96 to 104 atoms): 766 to 972 s each on 16 vCPUs (AMD EPYC).", "r²SCAN+rVV10 force constants in VASP, 4 runs (96 to 104 atoms): 290 to 667 s each on 16 vCPUs (AMD EPYC).", "r²SCAN+rVV10 elastic constants in VASP, 6 runs (96 to 104 atoms): 404 to 1,845 s each on 16 vCPUs (AMD EPYC).", "HSE06 levels in VASP, 4 runs (96 to 104 atoms): 107 to 151 s each on 16 vCPUs (AMD EPYC, Intel Xeon).", "r²SCAN optical spectrum in VASP, 4 runs (96 to 104 atoms): 411 to 618 s each on 16 vCPUs (AMD EPYC, Intel Xeon)."]}